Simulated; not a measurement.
{"subject": "A step of wet etching: the Si–Si bond of SiH₃–SiH₃, attacked in water by HF, with no further water molecules", "context": "The cluster is a free molecule that stands for one site of silicon, with no lattice to hold it. The etchant is met in dilute HF. Clusters and etchants are crossed systematically, so this needn't be a workable etch, and one step's rate isn't a film's etch rate.", "cluster_smiles": "[SiH3:1][SiH3:2]", "etchant_smiles": "[FH:3]", "numbered_atoms": "1 is the centre, 2 leaves it, and 3 or an atom like it attacks. Protons on N, O, S and halogens are free to move, so the names are of the starting forms.", "total_charge": 0, "method": {"search": "A learned potential (OrbMol-v2), with a correction for the solvent that we fitted to DFT, searched at random for the complexes, intermediates and saddles, with protons passing directly or by way of the other molecules. It kept only paths on which the named etchant breaks the named bond, though a water may bind the centre too, and which leave the cluster's other bonds whole. So an attack by another of the molecules, on another bond or on a capping group may be faster. Most of that search ran on a quicker network that we taught to copy the potential, which then refined the lowest. All structures are closed shells, so no path by way of radicals, or of the solid's own electrons and holes, was searched.", "structures_and_vibrations": "B3LYP-D4 in PySCF, in a C-PCM continuum of water with SMD's radii (but at least 2 Å for metals), then converged the lowest candidates, followed each saddle downhill to both its ends by relaxations in short steps, and gave the vibrations, by differences of its forces. Its basis is def2-SVP on H to F, and def2-TZVP on heavier atoms without the main groups' f functions, with diffuse functions on N, chalcogens and halogens. Every structure, vibration and energy here is from DFT or beyond. ", "energies": "Final energies are single points by PySCF, in the def2-TZVPD basis with density fitting, in SMD's continuum of water at 25 °C, with SMD18's radii for Br and I and at least 2 Å for each metal. Elements past Kr have def2's scalar-relativistic core potentials, and there is no other relativity, no spin–orbit coupling and no counterpoise correction. The second continuum is C-PCM, with 1.2 times the van der Waals radii (1.32 Å for H, and at least 2.4 Å for metals) and no surface tensions. The values in a vacuum are on the same structures. There most ions with two or more negative charges don't bind their last electrons, which only the basis holds in. CCSD(T) is a composite estimate of its basis limit in a vacuum, with ωB97M-V's solvation energy added: Hartree–Fock in quadruple zeta, MP2's correlation extrapolated from triple and quadruple zeta (both by PySCF), and Psi4's DLPNO-CCSD(T) less its local MP2 in triple zeta, with its normal cut-offs, but for a tight one on pairs and looser ones on triples. The bases are jun-cc-pV(n+d)Z for H, B to F and Al to Cl, cc-pwCVnZ for the d block, and aug-cc-pwCVnZ less its highest diffuse shell for the heavier p block, with core potentials from Cu on. The d block's outer cores and the heavier p block's d shells are correlated, and other cores are frozen. On 14 small reactions of ours, the local approximation was 0.014 eV (0.6% of their mean size) from canonical CCSD(T) on average, and at most 0.04 eV (3%), and bound every complex a little too weakly.", "charges_and_bond_orders": "Charges, Wiberg's bond orders (both in intrinsic atomic orbitals) and frontier levels are ωB97M-V's in SMD. Atoms are numbered by their lines in that point's own structure, and angles are in degrees.", "free_energies": "A free energy adds to each method's energy the zero-point and thermal terms of a rigid rotor and harmonic oscillator, with Grimme's free-rotor entropy for soft modes, at 1 mol/L. Each state is the lowest arrangement that was found for it, with no symmetry number or entropy of conformers, so values are for one bond. Changes of conformer and of hydrogen bonds, the moves of protons away from an intermediate's centre or within the reactants' and products' complexes, and a metal's uptake of water are all taken to be fast.", "barriers_and_rates": "The barrier is the largest rise in free energy along the path, from the separate reactants, their complex, or any intermediate that is reached before that rise's top. B3LYP-D4, with estimated thermal terms, judges which minima off the path are so reached. But where such a minimum seemed deep enough to raise the barrier, and its way in lay within about 30 kJ/mol of that top, ωB97M-V at 25 °C settles it for all methods. Every method's barrier is along the path that is lowest by ωB97M-V, which needn't be its own lowest. Rates are Eyring's, with no tunnelling or recrossing. The continuum is that of pure water at 25 °C at every temperature, which is a rough stand-in for a hot or concentrated bath, and its own entropy is counted in the energy. Bringing molecules together costs a gas's entropy here, so a barrier from the separate reactants probably grows too fast with temperature, by roughly 15 kJ/mol in 100 K, and these rates give no reliable activation energy."}, "known_errors": "These calculations missed their check against measurements, in every method. On 31 measured rates of molecules in water, ωB97M-V's barriers are 13 kJ/mol (17%) off on average, which is over a hundredfold in rate. It orders 49 of 53 clearly different pairs of molecules' rates rightly, but its differences are about as far off as the measured ones are large. Against 19 etch rates of Si, Ge and their compounds, each taken as one site's barrier, it's 27 kJ/mol (30%) off, and orders only 16 of 21 clear pairs rightly, so it doesn't predict selectivities. Its 22 activation energies are 30 kJ/mol (51%) too low on average. No molecule tested an oxidation, fluoride's attack on Si, or any bond of Si or Ge but Si–O, and nothing tested HfO₂, ZrO₂, a low-k film or any III–V compound but AlN. For Si–Si and Si–H bonds, ωB97M-V's barriers are 4 kJ/mol (5%) off on average against five etch rates of silicon, in baths with no oxidant. In our own tests, three new searches in place of the one, with an earlier and less thorough way of following them up, moved 102 barriers by 4 kJ/mol (6%) on average, 13 of them by over 10, and by at most 26. Converging and vibrating the structures again in a triple-zeta basis on every atom moved 21 smaller cases' barriers by 1.2 kJ/mol (1.4%) on average, and by at most 4. The forces leave out the grid's response. Adding it, on a finer grid, moved 34 structures' free energies by 0.3 kJ/mol on average (0.4% of a typical barrier), and by at most 3.", "separate_reactants": {"about": "The zero of every level is the cluster alone at 1 mol/L, and the etchant together with its waters at 1 mol/L, each in the continuum.", "cluster": {"centre": "Si1", "centre's_charge": 0.39, "centre's_neighbours": [{"atoms": "Si1–Si2", "group": "SiH₃, which leaves", "length_ang": 2.348, "bond_order": 1.01, "charge": 0.39}, {"atoms": "Si1–H3", "group": "H", "length_ang": 1.487, "bond_order": 0.96, "charge": -0.13, "angle_from_the_leaving_atom": 110}, {"atoms": "Si1–H4", "group": "H", "length_ang": 1.487, "bond_order": 0.96, "charge": -0.13, "angle_from_the_leaving_atom": 110}, {"atoms": "Si1–H5", "group": "H", "length_ang": 1.487, "bond_order": 0.96, "charge": -0.13, "angle_from_the_leaving_atom": 110}], "highest_filled_eV": -10.248, "lowest_empty_eV": 1.155}, "etchant_with_its_waters": {"molecules": "HF", "highest_filled_eV": -14.328}}, "mechanism": "direct: no adduct of the new group was found to lie on the path", "lowest_path_found": [{"point": "the reactants' complex", "molecules": "Si₂H₆ + HF", "free_energy_at_25_C_kJ_per_mol": {"ωB97M-V": 17.0, "PBE0-D3(BJ)": 15.8, "r²SCAN-D4": 17.2, "LC-ωPBE-D3(BJ)": 17.7, "CCSD(T)": 17.2, "ωB97M-V in C-PCM": 20.0}, "energy_without_thermal_terms_by_ωB97M-V_kJ_per_mol": -4.3, "centre": "Si1", "centre's_charge": 0.41, "centre's_neighbours": [{"atoms": "Si1–Si2", "group": "SiH₃, which leaves", "length_ang": 2.347, "bond_order": 1.01, "charge": 0.4}, {"atoms": "Si1–H4", "group": "H", "length_ang": 1.486, "bond_order": 0.96, "charge": -0.13, "angle_from_the_leaving_atom": 111}, {"atoms": "Si1–H5", "group": "H", "length_ang": 1.49, "bond_order": 0.95, "charge": -0.15, "angle_from_the_leaving_atom": 110}, {"atoms": "Si1–H6", "group": "H", "length_ang": 1.486, "bond_order": 0.96, "charge": -0.13, "angle_from_the_leaving_atom": 111}], "imaginary_modes_counted_as_real_per_cm": ["36i", "17i"]}, {"point": "saddle 1", "what": "Between the two ends of its descents, Si1–F3 forms, Si1–Si2 breaks and H10 moves from F3 to Si2.", "unstable_mode_per_cm": "1080i", "that_mode_mostly_changes": ["F3–H10", "Si2–H10"], "free_energy_at_25_C_kJ_per_mol": {"ωB97M-V": 186.9, "PBE0-D3(BJ)": 184.6, "r²SCAN-D4": 171.3, "LC-ωPBE-D3(BJ)": 189.6, "CCSD(T)": 200.9, "ωB97M-V in C-PCM": 189.7}, "energy_without_thermal_terms_by_ωB97M-V_kJ_per_mol": 160.6, "centre": "Si1", "centre's_charge": 0.74, "centre's_neighbours": [{"atoms": "Si1–Si2", "group": "SiH₃, which leaves", "length_ang": 2.61, "bond_order": 0.43, "charge": 0.58}, {"atoms": "Si1–F3", "group": "F", "length_ang": 2.328, "bond_order": 0.13, "charge": -0.72, "hydrogen_bonds_accepted": 0, "angle_from_the_leaving_atom": 77}, {"atoms": "Si1–H4", "group": "H", "length_ang": 1.49, "bond_order": 0.87, "charge": -0.16, "angle_from_the_leaving_atom": 77}, {"atoms": "Si1–H5", "group": "H", "length_ang": 1.47, "bond_order": 0.96, "charge": -0.11, "angle_from_the_leaving_atom": 117}, {"atoms": "Si1–H6", "group": "H", "length_ang": 1.47, "bond_order": 0.96, "charge": -0.11, "angle_from_the_leaving_atom": 117}, {"atoms": "Si1–H10", "group": "H", "length_ang": 1.704, "bond_order": 0.37, "charge": 0.11, "angle_from_the_leaving_atom": 41}], "other_changing_bonds": [{"atoms": "Si2–H10", "length_ang": 1.737, "bond_order": 0.41}, {"atoms": "F3–H10", "length_ang": 1.364, "bond_order": 0.17}]}, {"point": "the products' complex", "molecules": "SiH₃F + SiH₄", "free_energy_at_25_C_kJ_per_mol": {"ωB97M-V": -93.1, "PBE0-D3(BJ)": -71.3, "r²SCAN-D4": -85.2, "LC-ωPBE-D3(BJ)": -79.1, "CCSD(T)": -87.2, "ωB97M-V in C-PCM": -92.7}, "energy_without_thermal_terms_by_ωB97M-V_kJ_per_mol": -119.4, "centre": "Si1", "centre's_charge": 1.09, "centre's_neighbours": [{"atoms": "Si1–Si2", "group": "SiH₄, which leaves", "length_ang": 3.854, "bond_order": 0, "charge": 0.59}, {"atoms": "Si1–F3", "group": "F", "length_ang": 1.633, "bond_order": 0.61, "charge": -0.6, "hydrogen_bonds_accepted": 0}, {"atoms": "Si1–H4", "group": "H", "length_ang": 1.478, "bond_order": 0.92, "charge": -0.17}, {"atoms": "Si1–H5", "group": "H", "length_ang": 1.477, "bond_order": 0.92, "charge": -0.17}, {"atoms": "Si1–H6", "group": "H", "length_ang": 1.477, "bond_order": 0.92, "charge": -0.17}], "imaginary_modes_counted_as_real_per_cm": ["41i"]}], "barrier": {"at_25_C_kJ_per_mol": {"ωB97M-V": 186.9, "PBE0-D3(BJ)": 184.6, "r²SCAN-D4": 171.3, "LC-ωPBE-D3(BJ)": 189.6, "CCSD(T)": 200.9, "ωB97M-V in C-PCM": 189.7}, "range_over_the_methods_kJ_per_mol": 29.6, "that_range_as_percent_of_ωB97M-V's_barrier": 16, "by_ωB97M-V_it_runs": "from the separate reactants to saddle 1", "its_parts_by_ωB97M-V_kJ_per_mol": {"energy_in_a_vacuum": 174.6, "the_continuum": -14.1, "zero_point_energy": -1.4, "thermal_enthalpy": -2.3, "minus_T_times_entropy": 30.0}, "the_same_rise_by_the_structures'_B3LYP-D4_kJ_per_mol": 184.3}, "rates": [{"celsius": 25, "barrier_by_ωB97M-V_kJ_per_mol": 186.9, "log10_of_the_rate_per_second_with_1_mol_per_L_of_etchant": {"ωB97M-V": -19.9, "PBE0-D3(BJ)": -19.5, "r²SCAN-D4": -17.2, "LC-ωPBE-D3(BJ)": -20.4, "CCSD(T)": -22.4, "ωB97M-V in C-PCM": -20.4}, "log10_of_the_dilute_rate_constant_from_the_separate_reactants_by_ωB97M-V_L_per_mol_s": -19.9}, {"celsius": 80, "barrier_by_ωB97M-V_kJ_per_mol": 192.4, "log10_of_the_rate_per_second_with_1_mol_per_L_of_etchant": {"ωB97M-V": -15.6, "PBE0-D3(BJ)": -15.2, "r²SCAN-D4": -13.3, "LC-ωPBE-D3(BJ)": -16.0, "CCSD(T)": -17.7, "ωB97M-V in C-PCM": -16.0}}], "net_reaction": {"about": "That bond's reaction with the neutral reagent, between separate molecules in the continuum with no explicit water, each at 1 mol/L but for water, which is pure. Against eight measured equilibria, ωB97M-V's net reactions are 28 kJ/mol (109%) too favourable for the four in which HF replaces a borate's OH, and 6 (47%) off on average for the rest. Against the NBS tables (Wagman et al., J. Phys. Chem. Ref. Data 11, Suppl. 2, 1982), ωB97M-V in SMD hydrates a lone HF 14 kJ/mol (43%) too weakly, and a water 4 kJ/mol (16%) too strongly, which by itself makes the side with HF too high.", "smiles": "F + [SiH3][SiH3] >> F[SiH3] + [SiH4]", "free_energy_at_25_C_kJ_per_mol": {"ωB97M-V": -116.2, "PBE0-D3(BJ)": -93.1, "r²SCAN-D4": -108.8, "LC-ωPBE-D3(BJ)": -101.3, "CCSD(T)": -111.1, "ωB97M-V in C-PCM": -117.5}, "energy_without_thermal_terms_by_ωB97M-V_kJ_per_mol": -111.5}, "starts_in_the_search": 25268, "series": ["Si–SiH₃, with H or SiH₃ on the centre, in which what changes is the number of SiH₃ groups on the centre", "Si–SiH₃, with H or OH on the centre, in which what changes is the number of OH groups on the centre", "Si–SiH₃, with H or F on the centre, in which what changes is the number of F groups on the centre", "MH₃–M′H₃, in which what changes is the elements M and M′", "Si–SiH₃, with H or NH₂ on the centre, in which what changes is the number of NH₂ groups on the centre", "SiH₃–SiH₃ with each etchant"], "structures_ang": {"the separate cluster": ["Si 0.959 0.636 -0.232", "Si -0.959 -0.636 0.233", "H 0.786 1.385 -1.506", "H 1.211 1.614 0.860", "H 2.148 -0.247 -0.360", "H -1.225 -1.594 -0.873", "H -0.777 -1.407 1.492", "H -2.143 0.249 0.387"], "the reactants' complex": ["Si -0.127 -0.616 -0.587", "Si -1.342 -0.178 1.372", "F 3.303 1.804 -1.711", "H -1.012 -0.574 -1.781", "H 0.936 0.413 -0.763", "H 0.526 -1.949 -0.519", "H -2.404 -1.202 1.557", "H -1.981 1.162 1.293", "H -0.441 -0.208 2.554", "H 2.541 1.348 -1.415"], "saddle 1": ["Si 0.256 0.177 1.217", "Si -0.365 0.249 -1.316", "F 0.536 -2.029 0.531", "H -0.084 1.612 1.003", "H 1.683 0.082 1.558", "H -0.737 -0.403 2.134", "H 0.642 1.275 -1.651", "H -1.717 0.797 -1.085", "H -0.369 -0.873 -2.282", "H 0.154 -0.887 -0.109"], "the products' complex": ["Si 0.842 1.073 -1.309", "Si -0.859 -1.119 1.365", "F 1.104 2.099 -2.553", "H -0.619 1.024 -1.099", "H 1.385 -0.239 -1.715", "H 1.549 1.629 -0.138", "H -1.576 0.067 1.892", "H -1.649 -1.742 0.276", "H -0.636 -2.101 2.454", "H 0.459 -0.692 0.828"]}, "run_times": ["search by a learned potential (OrbMol-v2) plus a model of solvation (10 atoms): 1,013 s on 16 vCPUs (AMD EPYC).", "convergence of saddles, with the descents to their ends, by B3LYP-D4 in C-PCM water, in PySCF (10 atoms): 107 s on 4 vCPUs (Intel Xeon).", "relaxation of the lowest candidates by B3LYP-D4 in C-PCM water, in PySCF, 6 runs (2 to 10 atoms): 12 to 175 s each on 4 vCPUs (AMD EPYC).", "vibrations by B3LYP-D4 in C-PCM water, in PySCF, 7 runs (2 to 10 atoms): 7 to 181 s each on 4 vCPUs (AMD EPYC, Intel Xeon).", "search by a learned potential (OrbMol-v2) plus a model of solvation, 4 runs (2 to 8 atoms): 11 to 21 s each on 4 vCPUs (AMD EPYC).", "def2-TZVPD single points in PySCF, in four functionals in SMD water, and in ωB97M-V also in C-PCM and a vacuum, 7 runs (2 to 10 atoms): 11 to 69 s each on 4 vCPUs (AMD EPYC, Intel Xeon)."]}